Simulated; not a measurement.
{"material": "amorphous Ge₂₇Ag₂₀Ga₁₉Se₃₄", "nominal_atomic_percent": {"Ag": 20.0, "Ga": 19.0, "Ge": 27.0, "Se": 34.0}, "how_its_cells_were_made": "The learned potential PET-MAD-S 1.6 cooled 6 melts of about 100 atoms (starting temperature 900 to 1000 K) at 7 to 8 K/ps, under 1 GPa and with its pressure corrected to DFT's, to 45% of their starting temperature, and then to 300 K in a few ps. VASP, in r²SCAN+rVV10 without spin, then relaxed each glass's atoms and volume at 0 K. The melts were cooled under a load, which was chosen to bring six trial glasses near their measured densities. So fast a quench leaves more disorder than a real glass has, and the composition may really crystallise or unmix.", "cell": "Number 5 of 6. One cell's values scatter about the glass's.", "atoms_in_the_cell": {"Ag": 19, "Ga": 19, "Ge": 26, "Se": 33}, "structure": {"method": "A learned potential's quench, last relaxed in r²SCAN+rVV10 by our DFT code.", "cubic_cell_side_angstrom": 13.078, "positions_angstrom": {"Ag": [[2.81, 3.02, 10.21], [4.19, 7.13, 3.7], [3.97, 4.94, 5.63], [12.54, 6.08, 3.19], [11.12, 10.04, 4.43], [2.0, 7.26, 1.88], [1.43, 2.15, 2.64], [1.49, 6.92, 4.85], [2.45, 4.85, 3.21], [2.8, 2.84, 7.24], [3.79, 0.41, 2.82], [4.12, 3.0, 1.93], [6.22, 1.21, 1.55], [10.47, 7.59, 9.43], [3.99, 1.45, 12.7], [1.97, 3.19, 13.05], [9.52, 7.86, 5.06], [10.97, 2.69, 1.11], [0.64, 8.38, 7.27]], "Ga": [[8.32, 2.68, 9.1], [5.87, 10.25, 1.81], [12.9, 5.87, 12.25], [12.89, 9.91, 12.82], [6.11, 0.2, 9.84], [2.57, 7.12, 9.2], [12.41, 0.67, 8.19], [8.82, 11.3, 4.39], [2.33, 10.25, 6.24], [10.62, 11.59, 2.3], [7.92, 6.09, 1.51], [12.12, 2.38, 10.04], [6.84, 11.62, 0.13], [9.01, 4.12, 4.33], [6.02, 1.85, 4.13], [3.23, 2.63, 4.48], [9.34, 5.09, 11.53], [6.08, 8.4, 5.08], [8.09, 0.43, 3.59]], "Ge": [[1.32, 10.57, 8.77], [5.45, 6.33, 1.68], [11.03, 6.56, 7.1], [0.54, 1.02, 13.01], [7.78, 7.87, 12.74], [11.28, 10.08, 9.3], [12.75, 0.01, 2.16], [12.16, 7.73, 5.21], [3.21, 5.52, 11.15], [6.49, 2.86, 12.57], [4.72, 1.96, 8.77], [3.44, 5.28, 0.68], [8.29, 10.63, 6.75], [1.03, 0.25, 4.48], [4.65, 1.23, 6.19], [7.85, 10.11, 11.52], [8.44, 8.57, 8.16], [3.5, 8.13, 5.89], [2.07, 9.75, 2.6], [12.58, 3.71, 4.99], [2.78, 12.69, 6.26], [0.59, 4.39, 10.41], [8.02, 12.31, 8.5], [0.24, 6.03, 8.52], [5.6, 4.59, 10.91], [4.96, 10.93, 8.71]], "Se": [[4.96, 12.34, 11.77], [7.37, 6.33, 10.77], [1.28, 11.53, 0.95], [11.41, 1.21, 12.04], [8.65, 13.0, 1.07], [7.51, 7.0, 6.55], [6.25, 3.9, 8.61], [4.08, 10.94, 3.33], [10.23, 4.04, 9.6], [9.5, 11.51, 10.38], [1.15, 4.67, 6.64], [10.78, 9.75, 0.76], [1.17, 7.93, 12.52], [5.33, 8.34, 0.24], [7.59, 9.32, 3.3], [11.53, 11.56, 7.4], [8.56, 3.93, 0.41], [9.73, 6.06, 3.05], [6.48, 9.24, 9.68], [12.97, 4.46, 1.19], [10.5, 4.24, 6.31], [0.66, 10.58, 4.44], [12.35, 1.32, 5.81], [5.85, 10.59, 6.3], [4.39, 6.74, 7.61], [1.86, 13.04, 8.52], [6.61, 4.15, 4.56], [8.94, 1.15, 7.43], [12.95, 11.25, 10.73], [10.73, 6.96, 11.98], [7.88, 1.45, 11.12], [9.92, 2.08, 3.46], [3.17, 9.48, 9.92]]}}, "density": {"method": "The volume that VASP's r²SCAN+rVV10 gave after the learned potential's quench.", "known_error": "It was about 4% under the measured density in 32 chalcogenide glasses and films.", "g_per_cm3": 5.84}, "thermal_conductivity": {"method": "Calculated by the harmonic theory of Allen and Feldman, in r²SCAN+rVV10 without spin, by our plane-wave PAW DFT code. That relaxed the cell's atoms again at its volume, to 0.003 eV/Å, and found its force constants by perturbation theory, at 420 eV and Γ. They were interpolated to 4×4×4 wavevectors. The long-ranged forces of the Born charges are left out in this cell, and the levels there are smeared by 0.05 eV. A mode's diffusivity sums its couplings to the others by the heat flux, and we gave that sum's delta function a Gaussian's standard deviation of 0.42 meV, which is four spacings of the lower half of the modes. The modes have Bose–Einstein statistics, and the structure is frozen at every temperature. Anharmonicity, the long free paths of sound waves, any electrons' heat and a film's interfaces are left out.", "known_error": "It usually reads low, and it failed its check on changes. For about 35 chalcogenide glasses and films at room temperature, it gave a median of about 0.75 of the measured value, and 0.6 to 1.15 for eight in ten. Most bulk selenides read about 0.7, as did Ge₂Sb₂Te₅, the best-measured film, while one laboratory's films and two Te-rich glasses mostly read high. It followed the changes among bulk Ge–Ga–Se glasses, but among like tellurides it did worse than assuming none. Other temperatures are unchecked, and many such glasses soften or crystallise below 600 K.", "at_300_k_w_per_m_k": 0.258, "along_x_y_and_z_at_300_k_w_per_m_k": [0.256, 0.272, 0.246], "by_temperature_w_per_m_k": {"100 K": 0.224, "150 K": 0.244, "200 K": 0.252, "250 K": 0.256, "300 K": 0.258, "400 K": 0.26, "500 K": 0.261, "600 K": 0.262}, "notes_on_the_results": {"cautions": ["Its response to a field was very uneven, or off by over 10% by the program's estimate, so it was run again without the field."]}}, "run_times": ["r²SCAN+rVV10 relaxation, perturbation theory with a field and Allen–Feldman sums in our DFT code (97 atoms): 1,302 s on 16 vCPUs (AMD EPYC).", "r²SCAN+rVV10 relaxation, perturbation theory and Allen–Feldman sums in our DFT code (97 atoms): 981 s on 16 vCPUs (AMD EPYC)."]}